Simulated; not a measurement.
{"formula": "LiGdF4", "space_group": "I4_1/a", "property": "the elastic constants, and the bulk, shear and Young's moduli, in HSE06", "method": {"name": "small strains in HSE06, starting from the crystal as relaxed in HSE06", "program": "dft", "run_in": "HSE06", "as_run": ["The DFT code strained the relaxed crystal in HSE06. Its stresses aren't corrected for its coarse k-mesh, since r²SCAN may not hold this insulator's state."], "in_general": "The crystal is relaxed in HSE06, with D3 dispersion if its ground state is in HSE06+D3 or has layers, chains or molecules, and strained slightly along each independent direction, in its magnetic order. Each cell's atoms are relaxed on a coarse k-mesh, and r²SCAN's change of stress on a fine one corrects for that, except in magnetic, correlated or nearly gapless insulators. The moduli are Hill's means at 0 K. The DFT code relaxes the crystal and each strained cell's atoms, and gives the stresses. Our own scripts combine them and fit the constants."}, "notes": ["The DFT code strained the relaxed crystal in HSE06. Its stresses aren't corrected for its coarse k-mesh, since r²SCAN may not hold this insulator's state."], "values": {"bulk_modulus_in_HSE06_in_GPa": 81, "shear_modulus_in_HSE06_in_GPa": 33, "Young's_modulus_in_HSE06_in_GPa": 88}, "structure": {"origin_choice": 2, "cell": {"a": 5.225, "c": 11.006}, "sites": [["Li", "4a", 0, 0.25, 0.125], ["Gd", "4b", 0, 0.25, 0.625], ["F", "16f", 0.1605, 0.0297, 0.7948]], "relaxed_in": "HSE06", "starting_structure": "a calculated one, made by putting other elements into a structure from the Materials Project or the Crystallography Open Database and relaxing it with the learned potential PET-OMat"}, "notes_on_the_results": {"notes": ["Elastic constants in GPa (atoms relaxed under strains of about 1%, x along a and y in the plane of a and b): C₁₁ = 116, C₁₂ = 53.8, C₁₃ = 61.0, C₃₃ = 155, C₄₄ = 38.5, C₆₆ = 27.3, C₁₆ = 11.3.", "A polycrystal, by Hill's mean: bulk modulus 81.1 GPa, shear modulus 33.2 GPa, Young's modulus 87.6 GPa, Poisson's ratio 0.32."]}, "run_times": {"this_calculation": ["HSE06 relaxation in a fixed cell for the elastic constants, 5 runs (12 atoms, 3×3×3 k-mesh, spin-polarised): from 14 s (3 steps) to 34 s (5 steps) on 16 vCPUs (AMD EPYC), summing to 2.1 min."]}}